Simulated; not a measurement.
{"formula": "CeS", "space_group": "Fm-3m", "property": "the elastic constants, and the bulk, shear and Young's moduli", "method": {"name": "small strains, starting from the crystal as relaxed in r²SCAN", "program": "VASP 6.6.1", "run_in": "r²SCAN", "as_run": ["VASP strained the relaxed crystal, in r²SCAN."], "in_general": "The cell is strained slightly along each independent direction, its atoms are relaxed, and the elastic constants are read from the stresses, in the ground state's own method and magnetic order. The moduli are Hill's means for a dense polycrystal at 0 K. They say how a perfect crystal gives at first, and nothing of when it yields or breaks. Our DFT code, VASP or ABINIT gives the forces and stresses, and our own scripts fit the constants to them. Outside our DFT code they also relax the atoms, and they correct VASP's stress for its cutoff.", "caveats": ["The ground state's runs didn't search the filling of the open d or f shell, so a state of lower energy, perhaps with a gap, may have been missed."]}, "notes": ["VASP strained the relaxed crystal, in r²SCAN."], "caution": "Some of these results are doubtful; see the notes after them.", "values": {"bulk_modulus_in_GPa": 77, "shear_modulus_in_GPa": 45, "Young's_modulus_in_GPa": 113}, "structure": {"cell": {"a": 5.8}, "sites": [["Ce", "4a", 0, 0, 0], ["S", "4b", 0.5, 0.5, 0.5]], "relaxed_in": "r²SCAN", "starting_structure": "a measured one from the Crystallography Open Database"}, "notes_on_the_results": {"notes": ["Elastic constants in GPa (atoms relaxed under strains of about 2%, averaged over magnetic domains): C₁₁ = 200, C₁₂ = 14.9, C₄₄ = 26.5.", "A polycrystal, by Hill's mean: bulk modulus 76.5 GPa, shear modulus 45.0 GPa, Young's modulus 113 GPa, Poisson's ratio 0.25. The crystal is so anisotropic that the mean is only a rough guide, since Reuss's and Voigt's bounds put the shear modulus between 37.1 and 52.9 GPa."]}, "run_times": {"this_calculation": ["The learned potential PET-OMat, finite-difference Hessian to precondition DFT's relaxation, 5 runs (8 atoms): 1 to 10 s each on 4 vCPUs (AMD EPYC), summing to 23 s.", "VASP, r²SCAN relaxation in a fixed cell for the elastic constants, 5 runs (8 atoms, 12×12×12 k-mesh, spin-polarised): from 7.6 min (1 step) to 3.2 h (2 steps) on 32 vCPUs, summing to 5.4 h.", "Together these used 173 vCPU-hours."]}}